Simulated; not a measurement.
{"formula": "Zr3Ti2TaN6", "space_group": "C2/m", "property": "relaxed structure and formation energy", "method": {"name": "r²SCAN", "program": "dft", "known_error": "On compounds other than oxides and halides in our tests, it missed measured formation enthalpies by 0.06 eV per atom and volumes by 1.6% on average. Its competing phases and elements may have used any of our builds. Put on one zero, their energies agreed within 0.13 meV per atom in nine of ten, but about one magnetic run in fifty ended in another state."}, "notes": ["A learned potential took the relaxation's first steps, and DFT finished it. No distortion of lower symmetry was looked for, except any that an order of spins or orbitals brings, so the crystal may be unstable against one.", "The values with spin–orbit coupling rest on a further run, with no atom moved. All the others leave it out.", "The hull is built from a list of measured and predicted phases of these elements, in the same method. Most of those were relaxed by a learned potential and then loosely by DFT, which in a few left the potential's cell as it was.", "In our tests the cohesive energies of 22 transition metals missed by 0.4 eV per atom on average, and a compound carries its elements' errors in proportion.", "The states at the Fermi level are averaged over about 0.1 eV.", "A label such as Zr1 counts that element's sites, in the structure's order.", "Our list of phases has no other structure of this formula, so none was compared."], "values": {"formation_energy_eV_per_atom": -1.768, "energy_above_hull_meV_per_atom": 82, "cohesive_energy_eV_per_atom": 7.03, "band_gap_eV": 0.0, "states_at_fermi_level_per_eV_per_atom": 0.4, "unenhanced_sommerfeld_coefficient_mJ_per_K2_per_mol_of_atoms": 0.94, "density_g_per_cm3": 8.02, "volume_Å3_per_atom": 10.94, "magnetic_order": "none", "formation_energy_with_spin_orbit_eV_per_atom": -1.767, "band_gap_with_spin_orbit_eV": 0.0, "states_at_fermi_level_with_spin_orbit_per_eV_per_atom": 0.4, "dimensions_of_bonding": 3, "is_polar": false, "nearest_neighbours_Å": {"Ti–N": 2.16, "Ta–N": 2.18, "Zr–N": 2.25}, "neighbours": {"Zr1": "6 N (2 at 2.26 and 4 at 2.28 Å), 6 Zr (2 at 3.13 and 4 at 3.15 Å), 4 Ti at 3.14 Å and 2 Ta at 3.14 Å [ZrN₆ octahedron]", "Zr2": "6 N (2 at 2.25 and 4 at 2.28 Å), 6 Zr (3 at 3.13, 2 at 3.15 and 1 at 3.17 Å), 4 Ti (2 at 3.13 and 2 at 3.14 Å) and 2 Ta at 3.15 Å [ZrN₆ octahedron, angles 87 to 93°]", "Ti": "6 N (2 at 2.16 and 4 at 2.17 Å), 3 Ti (1 at 3.13 and 2 at 3.15 Å), 6 Zr (2 at 3.13 and 4 at 3.14 Å) and 3 Ta (2 at 3.14 and 1 at 3.15 Å) [TiN₆ octahedron]", "Ta": "6 N (4 at 2.18 and 2 at 2.19 Å), 6 Ti (4 at 3.14 and 2 at 3.15 Å) and 6 Zr (2 at 3.14 and 4 at 3.15 Å) [TaN₆ octahedron]", "N1": "2 Ti at 2.17 Å, 1 Ta at 2.19 Å and 3 Zr (1 at 2.26 and 2 at 2.28 Å)", "N2": "2 Ti at 2.16 and 2.17 Å, 1 Ta at 2.18 Å and 3 Zr (1 at 2.25 and 2 at 2.28 Å)"}, "lowest_mixture_of_other_formulas": [{"formula": "ZrN", "space_group": "P6_3/mmc", "share_of_atoms": 0.5, "formation_energy_eV_per_atom": -1.953, "structure_is_from": "our own calculations"}, {"formula": "TiN", "space_group": "Fm-3m", "share_of_atoms": 0.333, "formation_energy_eV_per_atom": -1.943, "structure_is_from": "the Materials Project"}, {"formula": "TaN", "space_group": "P-62m", "share_of_atoms": 0.167, "formation_energy_eV_per_atom": -1.359, "structure_is_from": "the Materials Project"}], "energy_above_that_mixture_meV_per_atom": 82}, "structure": {"cell": {"a": 5.441, "b": 9.419, "c": 5.436, "beta": 109.48}, "sites": [["Zr", "2a", 0, 0, 0], ["Zr", "4g", 0, 0.3318, 0], ["Ti", "4h", 0, 0.1661, 0.5], ["Ta", "2d", 0, 0.5, 0.5], ["N", "4i", 0.2424, 0, 0.7343], ["N", "8j", 0.2455, 0.3321, 0.7326]], "relaxed_in": "r²SCAN", "before_relaxation": {"source": "a calculated one from the Alexandria database", "space_group": "C2/m", "cell": {"a": 5.464, "b": 9.47, "c": 5.487, "beta": 109.61}, "sites": [["Zr", "2a", 0, 0, 0], ["Zr", "4g", 0, 0.3317, 0], ["Ti", "4h", 0, 0.1662, 0.5], ["Ta", "2d", 0, 0.5, 0.5], ["N", "4i", 0.2421, 0, 0.7324], ["N", "8j", 0.2445, 0.3323, 0.7308]]}}, "notes_on_the_results": {"notes": ["Through its 6 N, each Zr shares edges with 6 Zr, 4 Ti and 2 Ta, and corners with 4 Ti and 2 Ta. Through its 6 N, Ti shares edges with 6 Zr, 3 Ti and 3 Ta, and corners with 6 Zr. Through its 6 N, Ta shares edges with 6 Zr and 6 Ti, and corners with 6 Zr.", "The formation energy is relative to ω-Zr (lower in r²SCAN than its usual form), ω-Ti (lower in r²SCAN than its usual form), bcc Ta and N₂ molecules.", "The ZrN in the mixture lies 16 meV per atom below a measured form, which is in space group Fm-3m (COD 1538058).", "No lower state came from starting with parallel or opposed spins."]}, "run_times": {"relaxation_and_ground_state": ["The learned potential PET-MAD, first guess at the structure, which DFT may not use (12 atoms): 11 s on 4 vCPUs (AMD EPYC).", "r²SCAN single point, 4 runs (12 atoms): from 7 s (294 k-points, light settings) to 16 s (288 k-points, light settings) on 4 vCPUs, summing to 44 s.", "r²SCAN single point, 9 runs: from 8 s (12 atoms, 9×9×9 k-mesh) to 21 s (24 atoms, 147 k-points, spin-polarised, light settings) on 16 vCPUs (AMD EPYC), summing to 1.9 min.", "r²SCAN relaxation, 2 runs (12 atoms): 7 s (288 k-points, 5 steps) and 19 s (9×9×9 k-mesh, 4 steps) on 16 vCPUs (AMD EPYC).", "r²SCAN single point with band energies (12 atoms, 7×7×7 k-mesh, bands at 476 k-points): 12 s on 16 vCPUs (AMD EPYC).", "r²SCAN single point with density of states (12 atoms, 135 k-points, 1,080-point k-mesh for the density of states): 10 s on 16 vCPUs (AMD EPYC).", "r²SCAN+SOC single point with density of states (12 atoms, 135 k-points, 1,080-point k-mesh for the density of states): 28 s on 16 vCPUs (AMD EPYC).", "Together these used 55 vCPU-minutes."]}}